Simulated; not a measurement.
{"material": "amorphous Si₃₅Al₃₄Na₃₁ oxide", "family": "silicate glasses and oxynitrides", "design": {"base": "Si", "second": "Na", "second_percent": 31, "third": "Al", "third_percent": 34, "fourth": null, "fourth_percent": 0, "nitrogen": 0}, "nominal_atomic_percent": {"Al": 14.38, "Na": 13.11, "O": 57.72, "Si": 14.8}, "method": "One cell of this glass, which learned potentials quenched from the melt and DFT then relaxed. One cell's values scatter about the glass's. Springs kept the hot anions from pairing. So fast a quench leaves more disorder than a real glass has, and the composition may really crystallise or unmix. VASP then calculated the cells in r²SCAN+rVV10 at one k-point, without spin. A cell counts as relaxed if no force is over 0.15 eV/Å. A learned potential proposes how the ions follow a strain or a field, and directions in which it slides are pinned. That can leave one cell's modulus a fifth too high. The moduli are Voigt's averages, an upper bound. Neighbours are counted within 1.32 times the cation's usual distance to its three nearest anions, and their means are over the cations. The mean bond length averages each kind of bond's median. The formation energy is from the elements' crystals and molecules, whose runs had their own cutoff and k-meshes, with no correction. The electrons' responses are plain r²SCAN's. The spectrum is of independent electrons on a finer mesh, with the empty bands raised by HSE06's shift. Tauc's line is fitted where α is 30,000 to 200,000 per cm, and no gap is given where it ends well below the cells' lowest transitions. The index is at 633 nm, from ε∞ in a finite field, with that spectrum's dispersion.", "check_against_measurements": {"summary": "Against measurements on dense films and bulk glasses of oxides and oxynitrides, this method's mean error, and its root-mean-square error in a change, were: density 1% low and 5% (45 cases); Young's modulus 18% low and 21% (29 cases); index 1% high and 3% (34 cases); dielectric constant κ 3% low and 37% (76 cases); Tauc gap 13% low and 23% (31 cases, and 1 with no value). Over amorphous materials of all sorts, they were 1% high and 2% for 50 bond lengths, and 1% high and 13% for 53 coordination numbers. No formation energy or thermal conductivity was compared.", "properties": {"density": {"bar": "met", "least_change_taken_as_resolved": "12%"}, "Young's modulus": {"bar": "missed, with an error in a change of 21% (23% among films), against a bar of 11% and 64% for predicting no change", "least_change_taken_as_resolved": "26%"}, "refractive index": {"bar": "missed, with an error in a change of 4.1% among films, against a bar of 3.5% and 19% for predicting no change", "least_change_taken_as_resolved": "7%"}, "dielectric constant κ": {"bar": "missed, with an error in a change of 37% (45% among films), against a bar of 15% and 90% for predicting no change", "least_change_taken_as_resolved": "45%"}, "Tauc gap": {"bar": "missed, with an error in a change of 23%, against a bar of 9% and 39% for predicting no change", "least_change_taken_as_resolved": "26%"}, "mean bond length": {"bar": "missed, with an error in a change of 2.7% among films, against a bar of 2% and 22% for predicting no change", "least_change_taken_as_resolved": "4%"}, "mean coordination number": {"bar": "missed, with an error in a change of 13% (15% among films), against a bar of 10% and 69% for predicting no change", "least_change_taken_as_resolved": "17%"}}}, "atoms_in_the_cell": {"Al": 15, "Na": 13, "O": 59, "Si": 15}, "density_g_per_cm3": 2.513, "youngs_modulus_gpa": 73.35, "mean_coordination": 4.535, "mean_bond_length_angstrom": 1.968, "formation_energy_ev_per_atom": -2.939, "bulk_modulus_gpa": 45.654, "shear_modulus_gpa": 29.763, "failures": [], "structure_from_the_learned_potential": {"cubic_cell_side_angstrom": 11.136, "positions_angstrom": {"Al": [[6.13, 6.632, 8.019], [6.251, 10.686, 9.845], [0.178, 7.566, 9.566], [8.461, 2.065, 5.887], [9.986, 9.474, 5.408], [2.303, 11.063, 2.192], [5.642, 0.534, 6.77], [1.431, 9.316, 7.012], [3.905, 4.895, 7.908], [0.365, 3.211, 6.213], [10.627, 0.512, 7.522], [0.141, 6.682, 2.502], [1.476, 4.002, 3.086], [8.689, 6.988, 4.182], [1.756, 8.709, 4.087]], "Na": [[10.474, 4.873, 0.341], [0.972, 0.722, 4.647], [7.73, 9.478, 7.074], [3.74, 3.097, 5.593], [4.981, 4.95, 11.071], [10.394, 10.487, 10.924], [9.572, 4.117, 3.726], [0.634, 6.311, 5.774], [3.45, 7.912, 9.329], [8.874, 4.818, 8.267], [7.156, 2.63, 0.234], [6.393, 8.982, 3.972], [4.099, 2.293, 1.325]], "O": [[4.807, 9.896, 10.451], [5.713, 3.871, 4.632], [0.057, 4.642, 7.172], [1.448, 1.426, 2.436], [7.766, 6.965, 8.579], [0.216, 1.654, 0.078], [2.391, 7.204, 4.666], [9.773, 8.378, 9.751], [4.552, 3.231, 7.875], [0.482, 3.244, 9.27], [3.444, 8.615, 1.159], [1.127, 8.18, 2.467], [11.11, 3.414, 2.075], [3.268, 3.585, 3.334], [0.59, 8.989, 5.431], [4.463, 5.895, 3.647], [5.961, 9.54, 1.666], [2.363, 10.267, 3.722], [1.026, 8.17, 8.192], [7.739, 7.383, 11.121], [1.364, 10.218, 0.953], [8.677, 8.347, 5.274], [7.045, 0.264, 0.153], [1.309, 0.013, 7.31], [10.357, 6.512, 3.956], [10.228, 1.925, 6.477], [9.91, 0.986, 2.013], [8.768, 1.98, 4.158], [0.648, 3.7, 4.603], [7.966, 3.684, 6.245], [3.919, 0.914, 6.453], [3.606, 5.486, 6.229], [3.093, 1.338, 8.897], [1.322, 7.828, 10.895], [7.818, 5.514, 4.449], [9.954, 10.731, 4.191], [4.988, 2.625, 10.467], [4.814, 7.799, 5.276], [2.323, 5.029, 8.641], [1.825, 2.383, 6.686], [7.416, 9.484, 9.342], [5.482, 4.015, 1.909], [10.206, 0.96, 9.117], [1.349, 5.509, 2.254], [3.146, 9.236, 6.78], [6.314, 5.634, 6.62], [8.654, 9.466, 1.106], [3.912, 0.064, 1.518], [7.26, 0.972, 6.403], [5.648, 0.776, 8.622], [11.036, 5.826, 9.471], [5.664, 10.048, 6.119], [4.929, 5.824, 8.991], [9.218, 3.185, 10.372], [7.637, 0.003, 2.817], [7.907, 7.592, 2.72], [10.034, 7.016, 1.262], [9.913, 10.21, 6.973], [5.312, 8.166, 7.827]], "Si": [[4.572, 2.095, 9.05], [3.815, 6.522, 4.993], [7.339, 10.409, 1.395], [0.765, 4.721, 8.654], [8.612, 7.798, 1.304], [9.058, 0.628, 3.352], [2.592, 1.142, 7.365], [0.087, 1.884, 1.659], [4.776, 4.332, 3.282], [1.795, 8.669, 1.014], [4.672, 8.844, 6.524], [6.914, 4.679, 5.486], [8.182, 8.081, 9.683], [4.523, 9.834, 0.894], [10.482, 2.31, 9.978]]}}, "structure_relaxed_by_dft": {"cubic_cell_side_angstrom": 11.098, "positions_angstrom": {"Al": [[6.113, 6.611, 8.001], [6.237, 10.666, 9.808], [0.183, 7.534, 9.534], [8.443, 2.059, 5.873], [9.946, 9.436, 5.385], [2.299, 11.048, 2.185], [5.622, 0.533, 6.734], [1.421, 9.272, 6.986], [3.892, 4.881, 7.879], [0.362, 3.204, 6.194], [10.578, 0.498, 7.506], [0.146, 6.651, 2.484], [1.475, 3.976, 3.064], [8.651, 6.954, 4.162], [1.745, 8.685, 4.069]], "Na": [[10.419, 4.852, 0.343], [0.979, 0.745, 4.649], [7.695, 9.445, 7.034], [3.706, 3.081, 5.573], [5.0, 4.928, 11.036], [10.355, 10.468, 10.902], [9.565, 4.125, 3.736], [0.63, 6.318, 5.766], [3.437, 7.887, 9.289], [8.828, 4.792, 8.254], [7.118, 2.644, 0.303], [6.39, 8.96, 3.969], [4.07, 2.293, 1.305]], "O": [[4.793, 9.869, 10.408], [5.695, 3.831, 4.635], [0.044, 4.642, 7.134], [1.44, 1.447, 2.436], [7.757, 6.95, 8.53], [0.227, 1.661, 0.071], [2.386, 7.179, 4.626], [9.755, 8.365, 9.723], [4.535, 3.218, 7.838], [0.462, 3.222, 9.211], [3.434, 8.587, 1.171], [1.106, 8.16, 2.457], [11.038, 3.418, 2.072], [3.265, 3.559, 3.313], [0.582, 8.945, 5.411], [4.469, 5.858, 3.626], [5.946, 9.497, 1.664], [2.349, 10.244, 3.712], [1.029, 8.101, 8.145], [7.7, 7.369, 11.07], [1.361, 10.198, 0.946], [8.628, 8.322, 5.241], [7.024, 0.277, 0.16], [1.295, 11.093, 7.3], [10.325, 6.489, 3.941], [10.199, 1.914, 6.457], [9.867, 0.978, 1.989], [8.753, 1.996, 4.143], [0.661, 3.68, 4.585], [7.95, 3.672, 6.251], [3.899, 0.903, 6.432], [3.584, 5.459, 6.198], [3.077, 1.324, 8.884], [1.329, 7.798, 10.851], [7.79, 5.479, 4.434], [9.936, 10.701, 4.179], [4.98, 2.623, 10.432], [4.807, 7.764, 5.249], [2.311, 5.006, 8.611], [1.81, 2.368, 6.671], [7.401, 9.47, 9.3], [5.505, 3.971, 1.905], [10.139, 0.947, 9.093], [1.358, 5.483, 2.226], [3.131, 9.202, 6.746], [6.28, 5.609, 6.606], [8.638, 9.436, 1.116], [3.908, 0.079, 1.514], [7.24, 0.962, 6.368], [5.628, 0.777, 8.582], [10.985, 5.8, 9.452], [5.648, 10.014, 6.077], [4.908, 5.809, 8.97], [9.169, 3.182, 10.354], [7.605, 0.003, 2.829], [7.86, 7.542, 2.702], [9.998, 6.98, 1.248], [9.867, 10.162, 6.949], [5.298, 8.145, 7.803]], "Si": [[4.559, 2.086, 9.018], [3.805, 6.492, 4.959], [7.317, 10.377, 1.399], [0.75, 4.706, 8.618], [8.577, 7.766, 1.295], [9.03, 0.635, 3.343], [2.575, 1.126, 7.351], [0.077, 1.89, 1.649], [4.782, 4.292, 3.273], [1.787, 8.645, 1.012], [4.659, 8.812, 6.493], [6.891, 4.652, 5.48], [8.167, 8.068, 9.638], [4.511, 9.804, 0.893], [10.429, 2.299, 9.943]]}}, "run_times": ["melt and quench on the learned potential PET-MAD-S 1.6 (with VASP's single points, to correct its pressure), 6 runs (101 to 102 atoms): 3,560 to 7,169 s each on 4 vCPUs (AMD EPYC, Intel Xeon).", "r²SCAN+rVV10 relaxation in VASP, 6 runs (101 to 102 atoms): 590 to 1,062 s each on 16 vCPUs (AMD EPYC).", "r²SCAN response to a field in VASP, 4 runs (101 to 102 atoms): 530 to 1,421 s each on 16 vCPUs (AMD EPYC, Intel Xeon).", "r²SCAN+rVV10 force constants in VASP, 4 runs (101 to 102 atoms): 790 to 1,203 s each on 16 vCPUs (AMD EPYC, Intel Xeon).", "r²SCAN+rVV10 elastic constants in VASP, 6 runs (101 to 102 atoms): 1,689 to 2,441 s each on 16 vCPUs (AMD EPYC).", "HSE06 levels in VASP, 4 runs (101 to 102 atoms): 140 to 214 s each on 16 vCPUs (AMD EPYC, Intel Xeon).", "r²SCAN optical spectrum in VASP, 4 runs (101 to 102 atoms): 404 to 661 s each on 16 vCPUs (AMD EPYC, Intel Xeon)."]}